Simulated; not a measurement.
{"formula": "TiAuGa", "space_group": "F-43m", "property": "spin–orbit splittings at the band edges", "method": {"name": "r²SCAN with spin–orbit coupling", "program": "dft", "known_error": "In our tests on 11 semiconductors with no atom heavier than tellurium, r²SCAN's split-off energies were typically 5% under the measured ones (in Carrier and Wei, arXiv:cond-mat/0403409), while its gaps are usually too narrow, and its spin splittings have had only one test against measurement (Sakano et al., arXiv:1205.3005)."}, "notes": ["The bands, and so the gap, were made self-consistent with spin–orbit coupling, with no atom moved.", "Coordinates of k are in the reciprocal axes of the conventional cell.", "The remaining notes are on the crystal's structure and ground state.", "In an intermetallic compound, boride, carbide or silicide of a transition metal, the gap in r²SCAN can be too wide as well as too narrow.", "With spin–orbit coupling a gap in r²SCAN is usually too narrow, so it needn't be nearer the real one than the gap without."], "caution": "The crystal's structure or ground state is in some doubt; see the notes after the results.", "structure": {"cell": {"a": 6.049}, "sites": [["Ti", "4a", 0, 0, 0], ["Au", "4c", 0.25, 0.25, 0.25], ["Ga", "4b", 0.5, 0.5, 0.5]], "relaxed_in": "r²SCAN", "starting_structure": "a calculated one from the Alexandria database"}, "values": {"r²SCAN_gap_without_the_coupling_eV": 0.75, "r²SCAN_gap_with_the_coupling_eV": 0.64, "valence_top_at": "Γ", "conduction_bottom_at": "near k = (1, 0.03, 0)", "valence_split_off_energy_eV": 0.48, "valence_spin_splitting_meV": 0, "conduction_spin_splitting_meV": 17, "conduction_spin_splitting_coefficient_α_eV_Å": 0.29}, "ground_state": {"method": "r²SCAN", "program": "dft", "energy_above_hull_meV_per_atom": 17, "magnetic_order": "none"}, "notes_on_the_results": {"notes": ["Without the coupling, the valence edge at Γ is a threefold level. With it, the edge there is fourfold, counting spins, and a twofold level lies 479 meV lower, which is the split-off energy.", "Without the coupling, the conduction edge isn't a threefold level that lies clear of the other bands, so it gets no split-off energy.", "Spins at the valence edge: the band's two branches lie within 1 meV of each other. At Γ the level is fourfold, or nearly, so no one linear coefficient describes it.", "Spins at the conduction edge: the band's two branches lie 17 meV apart. The edge lies 0.029 Å⁻¹ from X, where time reversal makes them meet, and 3.6 meV lower than the band there. Near X they part by 2αk, with a linear coefficient α of 0.29 eV Å across [1 0 0] and next to nothing along it. The spins turn the opposite way to k as k goes round the point, in Dresselhaus's pattern. Their component along any one axis makes up at most 50% of their squared length, with each direction of k weighted by its splitting squared. The points that are equivalent to it, or nearly, have other axes, and over them all the share is 33%. Rashba's pattern makes up 0% of the spins' squared length, with the same weights.", "The remaining notes are on the crystal's structure and ground state.", "The crystal lies 17 meV per atom above another structure of this formula, one from our own calculations in space group P6_3mc."]}, "run_times": {"this_property": ["r²SCAN+SOC single point with band energies (3 atoms, 7×7×7 k-mesh, with a search for the band edges over many further k-points): 9 s on 4 vCPUs (AMD EPYC)."]}}